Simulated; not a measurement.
{"material": "amorphous Si₆₁Al₃₉ oxide", "nominal_atomic_percent": {"Al": 13.9, "O": 64.35, "Si": 21.75}, "how_its_cells_were_made": "The learned potential PET-MAD-S 1.6 cooled 6 melts of about 101 atoms (starting temperature 3800 to 4500 K) at 83 to 99 K/ps, with its pressure corrected to DFT's, to 45% of their starting temperature, and then to 300 K in a few ps. VASP, in r²SCAN+rVV10 without spin, then relaxed each glass's atoms and volume at 0 K. Springs kept the hot anions from pairing. So fast a quench leaves more disorder than a real glass has, and the composition may really crystallise or unmix.", "cell": "Number 3 of 6. One cell's values scatter about the glass's.", "atoms_in_the_cell": {"Al": 14, "O": 65, "Si": 22}, "structure": {"method": "A learned potential's quench, last relaxed in r²SCAN+rVV10 by our DFT code.", "cubic_cell_side_angstrom": 11.039, "positions_angstrom": {"Al": [[0.37, 2.8, 9.58], [2.54, 5.87, 4.97], [2.59, 1.0, 10.63], [3.59, 6.51, 10.55], [6.33, 9.83, 2.33], [4.95, 2.05, 9.86], [7.38, 6.95, 2.95], [6.87, 2.01, 2.85], [8.54, 9.09, 8.81], [10.55, 0.14, 9.96], [4.33, 6.1, 2.35], [8.68, 9.67, 4.19], [1.8, 9.24, 6.31], [3.81, 9.14, 1.21]], "O": [[7.32, 0.34, 2.01], [4.79, 9.1, 3.02], [3.68, 2.61, 4.65], [1.6, 5.81, 6.38], [9.98, 8.36, 9.37], [2.43, 5.31, 10.61], [3.81, 2.14, 0.28], [7.04, 4.58, 10.7], [5.16, 9.58, 9.18], [3.96, 3.02, 7.09], [10.46, 1.32, 6.51], [5.93, 3.86, 5.3], [3.09, 7.99, 9.53], [2.09, 1.15, 6.83], [7.95, 1.43, 7.09], [7.59, 1.74, 4.38], [0.22, 6.39, 3.92], [3.01, 8.78, 5.16], [4.18, 4.46, 1.82], [5.06, 6.13, 9.86], [9.39, 10.66, 8.44], [0.83, 8.11, 7.13], [7.61, 10.42, 5.38], [2.48, 9.24, 2.36], [2.98, 9.57, 7.85], [9.36, 2.03, 1.77], [3.13, 6.88, 3.49], [4.13, 5.55, 5.45], [9.55, 10.69, 3.08], [5.8, 6.09, 3.44], [10.04, 6.32, 6.19], [2.95, 10.22, 10.78], [6.05, 0.79, 10.16], [9.24, 4.77, 1.17], [0.92, 1.35, 10.51], [7.46, 8.75, 3.1], [7.54, 9.56, 10.16], [2.53, 2.46, 2.4], [5.01, 7.55, 7.45], [5.62, 1.3, 5.97], [8.86, 6.21, 10.11], [7.6, 8.13, 7.71], [1.78, 4.37, 4.09], [8.65, 6.24, 3.86], [0.26, 6.74, 11.0], [0.86, 10.42, 5.51], [6.64, 6.48, 5.78], [5.35, 3.53, 9.2], [5.46, 9.79, 0.74], [6.77, 5.56, 8.14], [1.6, 3.15, 8.43], [4.01, 7.32, 1.03], [10.01, 1.84, 9.02], [10.28, 3.9, 3.32], [7.36, 6.66, 1.26], [1.12, 5.12, 1.79], [9.75, 8.47, 4.75], [11.03, 6.05, 8.54], [0.83, 10.1, 9.33], [5.19, 2.01, 2.44], [9.64, 10.93, 0.37], [1.07, 1.87, 4.54], [0.1, 4.08, 10.64], [7.51, 3.59, 2.57], [3.45, 1.36, 9.05]], "Si": [[10.28, 6.87, 9.74], [9.84, 6.89, 4.69], [0.37, 6.57, 7.06], [9.07, 3.57, 2.24], [4.26, 8.58, 8.36], [6.6, 6.95, 7.34], [9.39, 1.08, 7.69], [4.85, 2.72, 5.77], [0.95, 5.28, 0.19], [8.11, 5.58, 0.34], [5.65, 5.46, 5.02], [0.82, 0.92, 5.83], [2.26, 2.76, 3.96], [6.05, 4.93, 9.46], [0.43, 4.96, 3.2], [2.74, 2.25, 7.81], [6.14, 10.24, 10.3], [3.29, 8.59, 3.6], [9.08, 0.42, 1.77], [4.01, 2.85, 1.79], [2.24, 9.49, 9.43], [7.22, 0.92, 5.69]]}}, "density": {"method": "The volume that VASP's r²SCAN+rVV10 gave after the learned potential's quench.", "known_error": "It was 4% from the measured density (root mean square) in 45 oxide glasses and dense films.", "g_per_cm3": 2.51}, "thermal_conductivity": {"method": "Calculated by the harmonic theory of Allen and Feldman, in r²SCAN+rVV10 without spin, by our plane-wave PAW DFT code. That relaxed the cell's atoms again at its volume, to 0.003 eV/Å, and found its force constants by perturbation theory, at 500 eV and Γ. They were interpolated to 4×4×4 wavevectors, with the long-ranged forces of the Born charges. A mode's diffusivity sums its couplings to the others by the heat flux, and we gave that sum's delta function a Gaussian's standard deviation of 1.5 meV, which is four spacings of the lower half of the modes. The modes have Bose–Einstein statistics, and the structure is frozen at every temperature. Anharmonicity, the long free paths of sound waves, any electrons' heat and a film's interfaces are left out.", "known_error": "It usually reads low, and it failed its check on films. For about 55 bulk oxide glasses at room temperature, it gave a median 0.8 of the measured value, and 0.65 to 1.1 for eight in ten. About a quarter of those were measured as diffusivities, which we multiplied by our own heat capacities. For 19 oxide and nitride films the median was 0.8 too, but that range was 0.5 to 1.6, and it predicted the changes between one laboratory's films no better than assuming none. In–Zn and In–Ga–Zn oxides read 0.45 to 0.75, and no oxide of Hf or Zr could be checked. Other temperatures are nearly unchecked, and the cold values can be much lower still, as Si₃N₄'s was at 100 K.", "at_300_k_w_per_m_k": 0.97, "along_x_y_and_z_at_300_k_w_per_m_k": [1.05, 0.875, 0.988], "by_temperature_w_per_m_k": {"100 K": 0.466, "150 K": 0.66, "200 K": 0.797, "250 K": 0.896, "300 K": 0.97, "400 K": 1.07, "500 K": 1.13, "600 K": 1.18}}, "dielectric_response": {"method": "Perturbation theory in r²SCAN+rVV10 by our DFT code, on a shifted 2×2×2 mesh, with the ions' part from the harmonic modes at Γ. One soft mode can dominate that part in a cell.", "known_error": "These weren't themselves checked against measurements. In 356 oxide cells both constants were a median 2% above those of a method in VASP, whose static constant erred by about 25% against measured oxides. That one was 1.6 to 1.8 times too high for five of nine films with much La or Zr, and only 0.4 to 0.6 of the four highest measured constants, those of Nb₂O₅, SrTa₂O₆, LaLuO₃ and a bismuth borate.", "electronic_dielectric_constant": 2.38, "static_dielectric_constant": 5.07, "mean_born_charges_e": {"Al": 2.71, "O": -1.65, "Si": 3.16}}, "run_times": ["r²SCAN+rVV10 relaxation, perturbation theory with a field and Allen–Feldman sums in our DFT code (101 atoms): 373 s on 16 vCPUs (AMD EPYC)."]}